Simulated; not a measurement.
{"formula": "Ag2HgSiSe2S2", "space_group": "C2", "property": "Seebeck coefficient against doping and temperature", "of": {"carriers": "electrons"}, "method": {"name": "Boltzmann equation at a constant relaxation time, on HSE06's bands with spin–orbit coupling, as our own script fitted them to its levels and r²SCAN's", "program": "The DFT code and BoltzTraP2 26.3.1", "known_error": "In our tests on 16 doped crystals with gaps under 1 eV in r²SCAN, it missed 66 measured coefficients by 20 μV/K in the median, and nine in ten by under 70."}, "notes": ["BoltzTraP2 interpolated the bands from 358 k-points that symmetry leaves distinct, and misses further points near the edges by about 1 meV.", "Each mass is that of one parabolic band with as many electrons and the same conductivity or Seebeck coefficient.", "The values without an axis are for grains of all orientations side by side. In so low a symmetry the axes are the conductivity's principal ones, which are found anew at each doping and temperature.", "While one sign of carrier conducts, the coefficient depends on how the relaxation time changes with energy, and not on its length. The second set of values has scattering in proportion to the density of states, which in doped crystals missed measurements by more, nearly always falling short, and sometimes had the wrong sign.", "Doping only moves the Fermi level in the static crystal's bands, which is crude at 10²¹ per cm³. Phonon drag and polarons are left out, and whether the crystal can be so doped or so heated isn't calculated.", "The remaining notes are on the crystal's structure and ground state.", "r²SCAN puts Cu's and Ag's filled d levels too high, so such a compound's gap is typically 0.6 to 1.1 eV too narrow, and can close."], "caution": "Some of these results are doubtful; see the notes after them.", "values": {"net_doping_per_cm3": [1e+18, 1e+19, 1e+20, 1e+21], "seebeck_coefficient_microvolt_per_K": {"300 K": [-277, -111, -31, null], "600 K": [-370, -186, -64, null], "900 K": [-430, -240, -102, null]}, "seebeck_coefficient_with_scattering_by_density_of_states_microvolt_per_K": {"300 K": [-225, -71, -10, null], "600 K": [-313, -132, -19, null], "900 K": [-365, -176, -32, null]}, "seebeck_coefficient_by_axis_microvolt_per_K": {"best conducting": {"300 K": [-278, -111, -31, null], "600 K": [-371, -186, -66, null], "900 K": [-432, -242, -107, null]}, "second": {"300 K": [-278, -111, -32, null], "600 K": [-372, -187, -66, null], "900 K": [-433, -243, -108, null]}, "third": {"300 K": [-277, -110, -28, null], "600 K": [-368, -183, -57, null], "900 K": [-425, -234, -86, null]}}, "conductivity_over_relaxation_time_1e18_per_ohm_m_s": {"300 K": [0.15, 1.4, 10, null], "600 K": [0.13, 1.3, 10, null], "900 K": [0.12, 1.2, 9.7, null]}, "conductivity_over_relaxation_time_by_axis_1e18_per_ohm_m_s": {"best conducting": {"300 K": [0.16, 1.5, 12, null], "600 K": [0.15, 1.4, 11, null], "900 K": [0.14, 1.3, 11, null]}, "second": {"300 K": [0.16, 1.5, 12, null], "600 K": [0.15, 1.4, 11, null], "900 K": [0.14, 1.3, 11, null]}, "third": {"300 K": [0.12, 1.1, 7.8, null], "600 K": [0.11, 1.0, 7.5, null], "900 K": [0.096, 0.93, 7.0, null]}}, "undoped_seebeck_coefficient_microvolt_per_K": {"900 K": -495}, "undoped_seebeck_coefficient_with_scattering_by_density_of_states_microvolt_per_K": {"900 K": -689}, "undoped_seebeck_coefficient_by_axis_microvolt_per_K": {"best conducting": {"900 K": -444}, "second": {"900 K": -471}, "third": {"900 K": -613}}, "undoped_conductivity_over_relaxation_time_1e18_per_ohm_m_s": {"900 K": 0.003}, "undoped_conductivity_over_relaxation_time_by_axis_1e18_per_ohm_m_s": {"best conducting": {"900 K": 0.0034}, "second": {"900 K": 0.0033}, "third": {"900 K": 0.0021}}, "undoped_carriers_of_each_sign_per_cm3": {"900 K": 2e+16}, "fermi_level_above_the_conduction_band_bottom_eV": {"300 K": [-0.01, 0.08, 0.34, null], "600 K": [-0.09, 0.05, 0.33, null], "900 K": [-0.19, 0.0, 0.31, null]}, "conductivity_mass_in_electron_masses": {"300 K": [0.19, 0.21, 0.27, null], "600 K": [0.21, 0.22, 0.28, null], "900 K": [0.23, 0.24, 0.29, null]}, "seebeck_mass_in_electron_masses": {"300 K": [0.18, 0.19, 0.22, null], "600 K": [0.19, 0.2, 0.23, null], "900 K": [0.2, 0.21, 0.27, null]}, "highest_power_factor_over_relaxation_time_1e10_W_per_m_K2_s": {"300 K": 1.7, "600 K": 6.4, "900 K": 16}, "doping_at_that_power_factor_per_cm3": {"300 K": 7e+18, "600 K": 2e+20, "900 K": 3e+20}, "seebeck_coefficient_at_that_power_factor_microvolt_per_K": {"300 K": -136, "600 K": -58, "900 K": -88}, "with_a_coefficient_of_at_least_100_microvolt_per_K": {"highest_power_factor_over_relaxation_time_1e10_W_per_m_K2_s": {"600 K": 4.7, "900 K": 10}, "doping_at_that_power_factor_per_cm3": {"600 K": 2e+19, "900 K": 1e+20}, "seebeck_coefficient_at_that_power_factor_microvolt_per_K": {"600 K": -131, "900 K": -100}}, "gap_of_these_bands_eV": 1.25}, "structure": {"cell": {"a": 13.01, "b": 5.686, "c": 5.719, "beta": 115.34}, "sites": [["Ag", "4c", 0.2474, 0, 0.2932], ["Hg", "2a", 0, 0.567, 0], ["Si", "2b", 0, 0.0476, 0.5], ["Se", "4c", 0.1254, 0.8135, 0.8263], ["S", "4c", 0.1044, 0.2489, 0.3724]], "relaxed_in": "r²SCAN", "starting_structure": "a calculated one from the Open Quantum Materials Database"}, "ground_state": {"method": "r²SCAN", "program": "dft", "energy_above_hull_meV_per_atom": 37, "magnetic_order": "none"}, "notes_on_the_results": {"notes": ["The bands are r²SCAN's, corrected by a fit to HSE06's own levels at 50 k-points. Near the edges the fit misses a point that is left out of it by about 3 meV, on average.", "The bands have a gap of 1.25 eV, against a gap of 0.62 eV in r²SCAN with spin–orbit coupling.", "Within 0.3 eV of their bottom, the conduction bands have minima at Γ (one valley).", "The undoped values hang on the gap, and the coefficient above all on the assumption that electrons and holes have the same relaxation time. At 900 K they hold only for a perfect crystal, since a real one's defects can outnumber so few carriers. At 300 and 600 K the gap is too wide for the sums to give them.", "A null Seebeck coefficient at one doping is where the Fermi level would lie over 0.5 eV beyond the gap, which wasn't calculated.", "The highest power factor is sought among the dopings of 10¹⁷ to 10²¹ per cm³ that give the coefficient the carriers' own sign, and leave the Fermi level within 0.5 eV of the gap. At 600 and 900 K it is still rising at one of those limits. At 600 and 900 K its coefficient is under 100 μV/K in size, so the carriers' own conduction of heat would leave a poor thermoelectric."]}, "run_times": {"this_property": ["r²SCAN+SOC single point with band energies, 7 runs (8 atoms, 96 k-points): from 13 s (bands at 4 k-points) to 53 s (bands at 139 k-points) on 16 vCPUs (AMD EPYC), summing to 3.2 min.", "Gaussian-process model of a hybrid's correction to the bands, 3 runs: 2 s each on 4 vCPUs (AMD EPYC), summing to 6 s.", "HSE06+SOC single point with band energies, 2 runs (8 atoms, 16 k-points, light settings): 1.9 min (bands at 19 k-points) and 2.3 min (bands at 24 k-points) on 16 vCPUs (AMD EPYC).", "BoltzTraP2, band interpolation and Boltzmann transport (8 atoms, 10 bands, 358 irreducible k-points): 20 s on 4 vCPUs (AMD EPYC).", "BoltzTraP2, band interpolation and search for valleys (8 atoms, 10 bands, 358 irreducible k-points): 18 s on 4 vCPUs (AMD EPYC).", "Together these used 2.0 vCPU-hours."]}}